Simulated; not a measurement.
{"series": "Core levels of the products of the adsorption of compounds of Mo on amorphous Al₂O₃ with 7.2 OH per nm²", "what_changes": "the ligands", "about": "These values are gathered from the members' own records, and the series may have further members that aren't given here. A pair of members is compared in the methods that have both. The methods disagree on it if two put it in opposite orders, each by more than any stated margin, and it's otherwise too close to tell if one is within that margin. Signs are counted likewise. A percentage is null where the mean size is within the margin. Agreement between methods doesn't show that they're right.", "quantities": [{"quantity": "shift from the substrate's own line, of a surface atom that the species has changed, in eV", "methods_and_checks": ["Plane-wave PAW DFT in VASP 6.6.1, as the difference of total energies with and without a core hole, corrected on a surface for the hole's periodic images. Each functional takes the same structure, which r²SCAN+rVV10 in our DFT code relaxed, mostly from a learned potential's proposal. Each element's binding energies are tied to one measured line, so the functionals' agreement on their size shows little, and it's their changes between members that test them. The runs have a frozen core, and on our test molecules r²SCAN's 2p shifts of Al, Si, P and S were on average 6 to 7% larger than all-electron PySCF's, by up to 0.6 eV, and some metals' were off by as large a share or more. A small shift whose initial- and final-state parts nearly cancel can be off by a larger one. A member with unlike atoms of an element gives the sort that its note names. Unless the quantity names an element, that atom can be of another element from one member to the next, as the one that binds comes first. Outside metals each face has its own zero, its vacuum level, so a change of binding energy between faces includes that of their potentials, and spectra wouldn't show it as it stands. Members can differ in their site and coverage, and their own records have the known errors."], "members": [{"member": "MoF6", "note": "2p3/2 of surface Al bonded to 4 O, and to F of the species; its own record has a doubt; its sort is unchecked against measurements", "r²SCAN": 0.37, "HSE06": 0.41, "PBEsol": 0.35}, {"member": "Mo(NMe2)4", "note": "1s of surface O bonded to H and Al, and to Mo of the species; its sort is unchecked against measurements", "r²SCAN": 0.79, "HSE06": 0.87, "PBEsol": 0.78}, {"member": "Mo(NtBu)2(NMe2)2", "note": "1s of surface O bonded to H and Al, and to Mo of the species; its sort is unchecked against measurements", "r²SCAN": 0.92, "HSE06": 0.97, "PBEsol": 0.91}], "agreement": {"margin": 0.1, "all methods": {"on_each_member's_sign": {"agree": 3, "disagree": 0}, "on_each_pair's_order": {"agree": 2, "disagree": 0, "too_close_to_tell": 1}}, "HSE06 against r²SCAN": {"on_each_member's_sign": {"agree": 3, "disagree": 0}, "on_each_pair's_order": {"agree": 2, "disagree": 0, "too_close_to_tell": 1}, "mean_difference": 0.0567, "mean_absolute_difference_as_percent_of_the_mean_size": 8.2, "mean_absolute_difference_in_changes_between_members_as_percent_of_their_mean_size": 7.3}, "PBEsol against r²SCAN": {"on_each_member's_sign": {"agree": 3, "disagree": 0}, "on_each_pair's_order": {"agree": 3, "disagree": 0}, "mean_difference": -0.0133, "mean_absolute_difference_as_percent_of_the_mean_size": 1.9, "mean_absolute_difference_in_changes_between_members_as_percent_of_their_mean_size": 1.8}}}, {"quantity": "Mo 3d5/2 binding energy from the clean face's vacuum level, in eV", "methods_and_checks": ["Plane-wave PAW DFT in VASP 6.6.1, as the difference of total energies with and without a core hole, corrected on a surface for the hole's periodic images. Each functional takes the same structure, which r²SCAN+rVV10 in our DFT code relaxed, mostly from a learned potential's proposal. Each element's binding energies are tied to one measured line, so the functionals' agreement on their size shows little, and it's their changes between members that test them. The runs have a frozen core, and on our test molecules r²SCAN's 2p shifts of Al, Si, P and S were on average 6 to 7% larger than all-electron PySCF's, by up to 0.6 eV, and some metals' were off by as large a share or more. A small shift whose initial- and final-state parts nearly cancel can be off by a larger one. A member with unlike atoms of an element gives the sort that its note names. Unless the quantity names an element, that atom can be of another element from one member to the next, as the one that binds comes first. Outside metals each face has its own zero, its vacuum level, so a change of binding energy between faces includes that of their potentials, and spectra wouldn't show it as it stands. Members can differ in their site and coverage, and their own records have the known errors."], "members": [{"member": "Mo(NMe2)4", "note": "3d5/2 of Mo in C8H25MoN4, bonded to 4 N, and to O of the surface; its sort is unchecked against measurements", "r²SCAN": 234.59, "HSE06": 235.16, "PBEsol": 234.24}, {"member": "Mo(NtBu)2(NMe2)2", "note": "3d5/2 of Mo in C12H31MoN4, bonded to 4 N, and to O of the surface; its sort is unchecked against measurements", "r²SCAN": 235.97, "HSE06": 236.56, "PBEsol": 235.57}], "agreement": {"margin": 0.1, "all methods": {"on_each_member's_sign": {"agree": 2, "disagree": 0}, "on_each_pair's_order": {"agree": 1, "disagree": 0}}, "HSE06 against r²SCAN": {"on_each_member's_sign": {"agree": 2, "disagree": 0}, "on_each_pair's_order": {"agree": 1, "disagree": 0}, "mean_difference": 0.58, "mean_absolute_difference_as_percent_of_the_mean_size": 0.2, "mean_absolute_difference_in_changes_between_members_as_percent_of_their_mean_size": 1.4}, "PBEsol against r²SCAN": {"on_each_member's_sign": {"agree": 2, "disagree": 0}, "on_each_pair's_order": {"agree": 1, "disagree": 0}, "mean_difference": -0.375, "mean_absolute_difference_as_percent_of_the_mean_size": 0.2, "mean_absolute_difference_in_changes_between_members_as_percent_of_their_mean_size": 3.6}}}, {"quantity": "shift of the named atom's line from the free molecule's, in eV", "methods_and_checks": ["Plane-wave PAW DFT in VASP 6.6.1, as the difference of total energies with and without a core hole, corrected on a surface for the hole's periodic images. Each functional takes the same structure, which r²SCAN+rVV10 in our DFT code relaxed, mostly from a learned potential's proposal. Each element's binding energies are tied to one measured line, so the functionals' agreement on their size shows little, and it's their changes between members that test them. The runs have a frozen core, and on our test molecules r²SCAN's 2p shifts of Al, Si, P and S were on average 6 to 7% larger than all-electron PySCF's, by up to 0.6 eV, and some metals' were off by as large a share or more. A small shift whose initial- and final-state parts nearly cancel can be off by a larger one. A member with unlike atoms of an element gives the sort that its note names. Unless the quantity names an element, that atom can be of another element from one member to the next, as the one that binds comes first. Outside metals each face has its own zero, its vacuum level, so a change of binding energy between faces includes that of their potentials, and spectra wouldn't show it as it stands. Members can differ in their site and coverage, and their own records have the known errors."], "members": [{"member": "Mo(NMe2)4", "note": "3d5/2 of Mo in C8H25MoN4, bonded to 4 N, and to O of the surface; counted from free Mo(NMe2)4's Mo bonded to 4 N; its sort is unchecked against measurements", "r²SCAN": 1.09, "HSE06": 1.14, "PBEsol": 0.97}, {"member": "Mo(NtBu)2(NMe2)2", "note": "3d5/2 of Mo in C12H31MoN4, bonded to 4 N, and to O of the surface; counted from free Mo(NtBu)2(NMe2)2's Mo bonded to 4 N; its sort is unchecked against measurements", "r²SCAN": 0.8, "HSE06": 0.8, "PBEsol": 0.74}], "agreement": {"margin": 0.1, "all methods": {"on_each_member's_sign": {"agree": 2, "disagree": 0}, "on_each_pair's_order": {"agree": 1, "disagree": 0}}, "HSE06 against r²SCAN": {"on_each_member's_sign": {"agree": 2, "disagree": 0}, "on_each_pair's_order": {"agree": 1, "disagree": 0}, "mean_difference": 0.025, "mean_absolute_difference_as_percent_of_the_mean_size": 2.6, "mean_absolute_difference_in_changes_between_members_as_percent_of_their_mean_size": 17.2}, "PBEsol against r²SCAN": {"on_each_member's_sign": {"agree": 2, "disagree": 0}, "on_each_pair's_order": {"agree": 1, "disagree": 0}, "mean_difference": -0.09, "mean_absolute_difference_as_percent_of_the_mean_size": 9.5, "mean_absolute_difference_in_changes_between_members_as_percent_of_their_mean_size": 20.7}}}, {"quantity": "N 1s binding energy from the clean face's vacuum level, in eV", "methods_and_checks": ["Plane-wave PAW DFT in VASP 6.6.1, as the difference of total energies with and without a core hole, corrected on a surface for the hole's periodic images. Each functional takes the same structure, which r²SCAN+rVV10 in our DFT code relaxed, mostly from a learned potential's proposal. Each element's binding energies are tied to one measured line, so the functionals' agreement on their size shows little, and it's their changes between members that test them. The runs have a frozen core, and on our test molecules r²SCAN's 2p shifts of Al, Si, P and S were on average 6 to 7% larger than all-electron PySCF's, by up to 0.6 eV, and some metals' were off by as large a share or more. A small shift whose initial- and final-state parts nearly cancel can be off by a larger one. A member with unlike atoms of an element gives the sort that its note names. Unless the quantity names an element, that atom can be of another element from one member to the next, as the one that binds comes first. Outside metals each face has its own zero, its vacuum level, so a change of binding energy between faces includes that of their potentials, and spectra wouldn't show it as it stands. Members can differ in their site and coverage, and their own records have the known errors."], "members": [{"member": "Mo(NMe2)4", "note": "1s of N in C8H25MoN4, bonded to H, 2 C and Mo; its sort is unchecked against measurements", "r²SCAN": 404.92, "HSE06": 405.05, "PBEsol": 404.93}, {"member": "Mo(NtBu)2(NMe2)2", "note": "1s of N in C12H31MoN4, bonded to H, 2 C and Mo; its sort is unchecked against measurements", "r²SCAN": 405.04, "HSE06": 405.18, "PBEsol": 405.08}], "agreement": {"margin": 0.1, "all methods": {"on_each_member's_sign": {"agree": 2, "disagree": 0}, "on_each_pair's_order": {"agree": 1, "disagree": 0}}, "HSE06 against r²SCAN": {"on_each_member's_sign": {"agree": 2, "disagree": 0}, "on_each_pair's_order": {"agree": 1, "disagree": 0}, "mean_difference": 0.135, "mean_absolute_difference_as_percent_of_the_mean_size": 0.0, "mean_absolute_difference_in_changes_between_members_as_percent_of_their_mean_size": 8.3}, "PBEsol against r²SCAN": {"on_each_member's_sign": {"agree": 2, "disagree": 0}, "on_each_pair's_order": {"agree": 1, "disagree": 0}, "mean_difference": 0.025, "mean_absolute_difference_as_percent_of_the_mean_size": 0.0, "mean_absolute_difference_in_changes_between_members_as_percent_of_their_mean_size": 25.0}}}, {"quantity": "C 1s binding energy from the clean face's vacuum level, in eV", "methods_and_checks": ["Plane-wave PAW DFT in VASP 6.6.1, as the difference of total energies with and without a core hole, corrected on a surface for the hole's periodic images. Each functional takes the same structure, which r²SCAN+rVV10 in our DFT code relaxed, mostly from a learned potential's proposal. Each element's binding energies are tied to one measured line, so the functionals' agreement on their size shows little, and it's their changes between members that test them. The runs have a frozen core, and on our test molecules r²SCAN's 2p shifts of Al, Si, P and S were on average 6 to 7% larger than all-electron PySCF's, by up to 0.6 eV, and some metals' were off by as large a share or more. A small shift whose initial- and final-state parts nearly cancel can be off by a larger one. A member with unlike atoms of an element gives the sort that its note names. Unless the quantity names an element, that atom can be of another element from one member to the next, as the one that binds comes first. Outside metals each face has its own zero, its vacuum level, so a change of binding energy between faces includes that of their potentials, and spectra wouldn't show it as it stands. Members can differ in their site and coverage, and their own records have the known errors."], "members": [{"member": "Mo(NMe2)4", "note": "1s of C in C8H25MoN4, bonded to 3 H and N; its sort is unchecked against measurements", "r²SCAN": 291.25, "HSE06": 291.32, "PBEsol": 291.15}, {"member": "Mo(NtBu)2(NMe2)2", "note": "1s of C in C12H31MoN4, bonded to 3 H and N; the mean of 3 at 290.60 and 1 at 291.55 in r²SCAN; its sort is unchecked against measurements", "r²SCAN": 290.84, "HSE06": 290.87, "PBEsol": 290.75}], "agreement": {"margin": 0.1, "all methods": {"on_each_member's_sign": {"agree": 2, "disagree": 0}, "on_each_pair's_order": {"agree": 1, "disagree": 0}}, "HSE06 against r²SCAN": {"on_each_member's_sign": {"agree": 2, "disagree": 0}, "on_each_pair's_order": {"agree": 1, "disagree": 0}, "mean_difference": 0.05, "mean_absolute_difference_as_percent_of_the_mean_size": 0.0, "mean_absolute_difference_in_changes_between_members_as_percent_of_their_mean_size": 9.8}, "PBEsol against r²SCAN": {"on_each_member's_sign": {"agree": 2, "disagree": 0}, "on_each_pair's_order": {"agree": 1, "disagree": 0}, "mean_difference": -0.095, "mean_absolute_difference_as_percent_of_the_mean_size": 0.0, "mean_absolute_difference_in_changes_between_members_as_percent_of_their_mean_size": 2.4}}}]}